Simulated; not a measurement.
{"formula": "La2CoIr3As4", "space_group": "P-4m2", "property": "Mössbauer parameters", "of": {"nucleus": "193Ir"}, "method": {"name": "r²SCAN", "program": "dft", "known_error": "These runs use the DFT code's usual PAW data, as the ground state did."}, "notes": ["The hyperfine field rests on the calculated magnetic order, leaves out its orbital and dipolar parts, which can be as large, and isn't given as a value. It has hardly been tested at this nucleus, and may be several times off.", "Spin–orbit coupling is left out, which can move the gradients at and beside Ir. In our tests it moved some heavy elements' by next to nothing, and Bi's in Bi₂Se₃ by over half.", "The gradients are those of the magnetic state, whose order, uneven filling of the orbitals or slight distortion can give a site a gradient or an asymmetry that the structure's symmetry forbids.", "The remaining notes are on the crystal's structure and ground state.", "r²SCAN puts the magnetic metals Cr, Fe and Co too low in energy beside many of their compounds, so one that has been made can seem unstable, most of all where that element is among its competing phases.", "r²SCAN can give a metal moments that are too large, or that the real one lacks, and can choose the wrong order."], "structure": {"cell": {"a": 4.362, "c": 9.753}, "sites": [["La", "2g", 0, 0.5, 0.2526], ["Co", "1a", 0, 0, 0], ["Ir", "1b", 0.5, 0.5, 0], ["Ir", "2g", 0, 0.5, 0.6157], ["As", "1c", 0.5, 0.5, 0.5], ["As", "1d", 0, 0, 0.5], ["As", "2g", 0, 0.5, 0.8725]], "relaxed_in": "r²SCAN", "starting_structure": "a calculated one from the Alexandria database"}, "values": {"sites": {"Ir1": {"isomer_shift_mm_per_s": -0.72, "quadrupole_splitting_mm_per_s": -0.72, "Vzz_1e21_V_per_m2": -4.64, "asymmetry": 0, "Vzz_axis": "along c", "contact_hyperfine_field_T": null}, "Ir2": {"isomer_shift_mm_per_s": 0.18, "quadrupole_splitting_mm_per_s": -0.76, "Vzz_1e21_V_per_m2": -4.86, "asymmetry": 0.21, "Vzz_axis": "along c (towards a neighbouring As)", "contact_hyperfine_field_T": null}}, "mean_isomer_shift_mm_per_s": -0.12}, "ground_state": {"method": "r²SCAN", "program": "dft", "energy_above_hull_meV_per_atom": 39, "magnetic_order": "antiferromagnetic"}, "notes_on_the_results": {"notes": ["The parameters are for atoms at rest. Velocities are for the γ ray of 73 keV. The splitting has the sign of eQVzz, for the ground level's tabulated quadrupole moment Q of +751 mb (Stone, IAEA, INDC(NDS)-0833, 2021). A site's number counts its element's sites in the structure's order.", "At Ir1 the calculation gives a contact hyperfine field of zero.", "At Ir2 the calculation gives a contact hyperfine field of zero.", "By Löwdin's projections in the DFT code, Ir1's d orbitals hold 8.15 electrons, and dxy + dx²−y² − (dxz + dyz)/2 − dz² is −0.17, with z along the axis of Vzz; Ir2's d orbitals hold 8.08 electrons, and dxy + dx²−y² − (dxz + dyz)/2 − dz² is −0.16, with z along the axis of Vzz. These counts move charge from anions to cations, so they compare only between sites with like neighbours, and to about 0.03 electron. A positive imbalance makes Vzz more positive, but uneven p orbitals, which aren't counted, often outweigh it.", "The isomer shift is against Ir metal, from the density at the nucleus by a straight line that is fitted to the measured shifts of 7 sites. So few sites make the known error itself unsure, and five of them are complex ions, which we calculated in salts of our own choice."]}, "run_times": {"this_property": ["r²SCAN single point with electric field gradients (20 atoms, 512 k-points, spin-polarised): 10 min on 16 vCPUs (Intel Xeon).", "r²SCAN single point with electric field gradients on a coarser k-mesh as a check (20 atoms, 243 k-points, spin-polarised): 7.6 min on 4 vCPUs (Intel Xeon).", "r²SCAN single point (20 atoms, 256 k-points, spin-polarised): 2.6 min on 16 vCPUs (AMD EPYC).", "Together these used 3.9 vCPU-hours."]}}